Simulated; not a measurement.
{"formula": "ScZrAu2", "space_group": "P4/mmm", "property": "relaxed structure and formation energy", "method": {"name": "r²SCAN", "program": "our DFT code", "known_error": "On alloys and other crystals with few anions or none in our tests, it missed measured formation enthalpies by 0.05 eV per atom and volumes by 1.5% on average. Its competing phases and elements may have used any of our builds. Put on one zero, their energies agreed within 0.13 meV per atom in nine of ten, but about one magnetic run in fifty ended in another state."}, "notes": ["A learned potential took the relaxation's first steps, and DFT finished it. No distortion of lower symmetry was looked for, except any that an order of spins or orbitals brings, so the crystal may be unstable against one.", "The values with spin–orbit coupling rest on a further run, with no atom moved and the spins started along c. All the others leave it out. In our tests on six compounds, our DFT code and VASP differed by 0.01 eV per atom on average in the coupling's effect on the formation energy.", "The hull is built from a list of measured and predicted phases of these elements, in the same method. Most of those were relaxed by a learned potential and then loosely by DFT, which in a few left the potential's cell as it was.", "In our tests the cohesive energies of 22 transition metals missed by 0.4 eV per atom on average, and a compound carries its elements' errors in proportion.", "The states at the Fermi level are averaged over about 0.1 eV.", "The formation energy is relative to hcp Sc (ferromagnetic in r²SCAN, unlike the real metal; the moments lower that metal by about 40 meV per Sc atom), ω-Zr (lower in r²SCAN than its usual form) and fcc Au.", "r²SCAN can give a metal moments that are too large, or that the real one lacks, and can choose the wrong order."], "caution": "Some of these results are doubtful; see the notes after them.", "values": {"formation_energy_eV_per_atom": -0.687, "energy_above_hull_meV_per_atom": 43, "cohesive_energy_eV_per_atom": 4.83, "band_gap_eV": 0.0, "states_at_fermi_level_per_eV_per_atom": 0.64, "unenhanced_sommerfeld_coefficient_mJ_per_K2_per_mol_of_atoms": 1.5, "density_g_per_cm3": 11.23, "volume_Å3_per_atom": 19.6, "magnetic_order": "ferromagnetic", "kind_of_order_is_decided_in_this_method": false, "net_moment_μB_per_formula_unit": 0.8, "formation_energy_with_spin_orbit_eV_per_atom": -0.723, "band_gap_with_spin_orbit_eV": 0.0, "states_at_fermi_level_with_spin_orbit_per_eV_per_atom": 0.64, "dimensions_of_bonding": 3, "is_polar": false, "nearest_neighbours_Å": {"Sc–Au": 2.87, "Zr–Au": 3.03}, "neighbours": {"Sc": "8 Au at 2.87 Å, 4 Sc at 3.31 Å and 2 Zr at 3.57 Å", "Zr": "8 Au at 3.03 Å, 4 Zr at 3.31 Å and 2 Sc at 3.57 Å", "Au": "4 Sc at 2.87 Å, 4 Zr at 3.03 Å and 5 Au at 3.31 Å"}, "lowest_mixture_of_other_formulas": [{"formula": "Sc3ZrAu4", "space_group": "Cm", "share_of_atoms": 0.667, "formation_energy_eV_per_atom": -0.795, "structure_is_from": "our own calculations"}, {"formula": "ZrAu", "space_group": "P4/nmm", "share_of_atoms": 0.333, "formation_energy_eV_per_atom": -0.599, "structure_is_by_analogy": true}], "energy_above_that_mixture_meV_per_atom": 43}, "structure": {"cell": {"a": 3.315, "c": 7.135}, "sites": [["Sc", "1a", 0, 0, 0], ["Zr", "1b", 0, 0, 0.5], ["Au", "2h", 0.5, 0.5, 0.2318]], "relaxed_in": "r²SCAN", "before_relaxation": {"source": "a calculated one from the Alexandria database", "space_group": "P4/mmm", "cell": {"a": 3.348, "c": 7.103}, "sites": [["Sc", "1a", 0, 0, 0], ["Zr", "1b", 0, 0, 0.5], ["Au", "2h", 0.5, 0.5, 0.2354]]}}, "notes_on_the_results": {"notes": ["Another structure of this formula, one built by analogy with a form of ScZrSi₂, in space group Amm2, lies 30 meV per atom below the crystal. That structure has a formation energy of −0.718 eV per atom and 20.2 Å³ per atom, and is listed with 4 atoms in its primitive cell. On its own mesh of k-points, that structure's gap is zero in r²SCAN.", "The magnetic order is undecided, since the lowest states are too close to rank with confidence."]}, "run_times": {"relaxation_and_ground_state": ["The learned potential PET-MAD, first guess at the structure, which DFT may not use (4 atoms): 10 s on 4 vCPUs (AMD EPYC).", "Our DFT code, r²SCAN single point, 10 runs: from 7 s (4 atoms, 384 k-points, light settings) to 63 s (16 atoms, 128 k-points, spin-polarised, light settings) on 4 vCPUs (Intel Xeon), summing to 4.1 min.", "Our DFT code, r²SCAN single point, 2 runs (spin-polarised): 12 s (16 atoms, 108 k-points, light settings) and 26 s (8 atoms, 1,350 k-points) on 16 vCPUs.", "Our DFT code, r²SCAN relaxation (4 atoms, 486 k-points, spin-polarised, 4 steps): 24 s on 4 vCPUs (Intel Xeon).", "Our DFT code, r²SCAN relaxation, 2 runs (spin-polarised, 4 steps): 14 s (4 atoms, 2,700 k-points) and 36 s (8 atoms, 1,350 k-points) on 16 vCPUs (AMD EPYC).", "Our DFT code, r²SCAN single point, 2 runs (8 atoms, spin-polarised, light settings): 29 s (243 k-points) and 44 s (192 k-points) on 4 vCPUs (Intel Xeon).", "Our DFT code, r²SCAN single point with band energies (4 atoms, 2,700 k-points, bands at 270 k-points, spin-polarised): 14 s on 16 vCPUs (AMD EPYC).", "Our DFT code, r²SCAN single point with density of states (4 atoms, 1,728 k-points, spin-polarised): 48 s on 4 vCPUs (Intel Xeon).", "Our DFT code, r²SCAN+SOC single point with density of states (4 atoms, 1,728 k-points): 17 s on 16 vCPUs (AMD EPYC).", "Together these used 58 vCPU-minutes."]}}